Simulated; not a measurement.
{"formula": "Sn2P2O7", "space_group": "P2_1/c", "property": "surface energy and band edges", "of": {"face": "(0 1 2)", "terminations": ["SnO (out of SnPO2), with O at 0.13 Å, SnP at 0.90 Å, 2 O at 1.75 Å, O at 1.95 Å, half a plane of O at 2.19 Å, O at 2.85 Å, P (out of SnP) at 2.98 Å and SnPO2 at 3.19 Å beneath it as cut", "Sn (out of SnP), with half a plane of O at 0.90 Å, O at 1.97 Å, SnPO2 at 2.30 Å, O at 2.43 Å, O at 2.66 Å, PO (out of SnPO2) at 3.01 Å and SnP at 3.20 Å beneath it as cut"]}, "method": {"name": "r²SCAN on a slab", "program": "dft"}, "notes": ["The cut isn't flat, but goes round some atoms.", "The cut breaks 3.7 Sn–O (2.11 Å) bonds per nm², besides 7.5 Sn–O (2.77 Å) contacts, for the two new faces together.", "The slab's two sides differ, so its energy and stress are their means, and any pair of numbers is in the order of the terminations.", "The slab is bare and stoichiometric. A learned potential (PET-OMat) chose its cut.", "The values leave out spin–orbit coupling.", "The remaining notes are on the crystal's structure and ground state.", "The gap in r²SCAN is typically 20 to 30% too narrow, by our tests."], "caution": "Some of these results are doubtful; see the notes after them.", "values": {"mean_surface_energy_J_per_m2": null, "ionisation_energy_eV": null, "electron_affinity_eV": null}, "structure": {"cell": {"a": 5.227, "b": 9.661, "c": 7.443, "beta": 115.21}, "sites": [["Sn", "4e", 0.3535, 0.1178, 0.6408], ["P", "4e", 0.116, 0.6079, 0.3917], ["O", "2a", 0, 0, 0], ["O", "4e", 0.0846, 0.2302, 0.171], ["O", "4e", 0.1033, 0.5367, 0.2047], ["O", "4e", 0.4147, 0.6454, 0.5359]], "relaxed_in": "r²SCAN", "starting_structure": "a calculated one from the Materials Project", "slab": {"atoms": 132, "thickness_A": 19.1, "surface_cell": {"a": 5.23, "b": 20.56, "gamma": 84.3}}}, "ground_state": {"method": "r²SCAN", "program": "dft", "energy_above_hull_meV_per_atom": 16, "magnetic_order": "none"}, "notes_on_the_results": {"notes": ["As cut, the slab has an electric field inside, from a polar cut or from charge that passes between its sides, and it wasn't relaxed. Another termination of this face needn't have one. Such a field tilts a slab's levels, and makes its energy depend on its thickness. So its figures are unreliable, and none is given as a value.", "The remaining notes are on the crystal's structure and ground state.", "The crystal lies 16 meV per atom above another structure of this formula, a measured one (COD 4000542) in space group P-1."], "on_the_method": {"known_error": "None applies, since it gives no value."}}, "run_times": {"this_property": ["The learned potential PET-OMat, first guess at the structure, which DFT may not use (22 atoms): 10 s on 4 vCPUs (Intel Xeon).", "The learned potential PET-OMat, screening and relaxations of candidate slabs, 6 runs: from 2.4 min (at most 128 atoms, 1 face) to 10 min (at most 128 atoms, 14 faces) on 16 vCPUs (Intel Xeon), summing to 29 min.", "r²SCAN relaxation in a fixed cell, 6 runs (cell with vacuum): from 36 s (44 atoms, 8 k-points, 8 steps) to 88 s (110 atoms, 4 k-points, 10 steps) on 16 vCPUs (AMD EPYC), summing to 5.5 min.", "r²SCAN single point, 9 runs: from 11 s (44 atoms, 12 k-points, cell with vacuum) to 8.2 min (132 atoms, 33 k-points, cell with vacuum) on 16 vCPUs, summing to 12 min.", "r²SCAN single point, 4 runs (22 atoms): from 7 s (36 k-points) to 17 s (63 k-points) on 4 vCPUs (AMD EPYC), summing to 50 s.", "r²SCAN single point with band energies, 3 runs (cell with vacuum): from 51 s (66 atoms, 8 k-points, bands at 22 k-points) to 83 s (110 atoms, 9 k-points, bands at 12 k-points) on 16 vCPUs (AMD EPYC), summing to 3.5 min.", "r²SCAN single point with band energies, 2 runs (22 atoms, bands at 1 k-point): 9 s (18 k-points) and 11 s (24 k-points) on 4 vCPUs (AMD EPYC).", "HSE06 single point with band energies (22 atoms, 18 k-points, bands at 5 k-points): 26 s on 16 vCPUs (AMD EPYC).", "Together these used 14 vCPU-hours.", "These runs were for 4 cuts of its faces together."]}}